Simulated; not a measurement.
{"formula": "Nb6CoRu", "space_group": "Pm-3", "property": "magnetic moments under pressure", "method": {"name": "r²SCAN, from cells of slightly less and more volume with the shape and atoms relaxed, at 0 K", "program": "dft", "known_error": "In our tests of r²SCAN on three strongly magnetic metals, the net moment's fall with pressure was within 12% of the measured one in two of them, but three times too small in YFe₂, and in 29 crystals whose d ln m/d ln V was 1 or more, another meta-GGA found no magnetic order in half, and typically differed by a factor of two in the rest."}, "notes": ["The remaining notes are on the crystal's structure and ground state.", "r²SCAN puts the magnetic metals Cr, Fe and Co too low in energy beside many of their compounds, so one that has been made can seem unstable, most of all where that element is among its competing phases.", "r²SCAN can give a metal moments that are too large, or that the real one lacks, and can choose the wrong order."], "structure": {"cell": {"a": 5.11}, "sites": [["Nb", "6f", 0.25, 0, 0.5], ["Co", "1a", 0, 0, 0], ["Ru", "1b", 0.5, 0.5, 0.5]], "relaxed_in": "r²SCAN", "starting_structure": "a guess, made by putting other elements into a structure that a learned potential had relaxed, and scaling its cell"}, "values": {"log_moment_slope_with_log_volume": 1.96, "hydrostatic_bulk_modulus_GPa": 202}, "ground_state": {"method": "r²SCAN", "program": "dft", "energy_above_hull_meV_per_atom": 41, "magnetic_order": "antiferromagnetic"}, "notes_on_the_results": {"notes": ["With 2% less and more volume (steps of 0.02 in ln V), and the shape and atoms relaxed, in the same magnetic order, the pressure changes by +4.22 and −3.88 GPa, which is a bulk modulus of 202 GPa.", "The integral of the spin density's size, which is 0.27 μB per atom, changes by −4.00% when squeezed and by +3.86% when stretched, so d ln m/d ln V is 1.96."]}, "run_times": {"this_property": ["r²SCAN relaxation in a fixed cell, 6 runs (16 atoms, 320 k-points, spin-polarised): from 30 s (2 steps) to 1.7 min (3 steps) on 16 vCPUs, summing to 5.2 min."]}}